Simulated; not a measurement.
{"formula": "AlN", "space_group": "P6_3mc", "property": "vacancy", "of": {"defect": "N vacancy", "charge": 0}, "method": {"name": "r²SCAN supercell, relaxed in a fixed cell", "program": "dft", "known_error": "In 25 pure metals the vacancy's energy was 0.3 eV from the measured one on average and up to 1.1 eV off, and five vacancies other than O's in compounds with a gap were 0.2 to 1.1 eV too low; no alloy or metallic compound was checked, and of magnetic compounds only two oxides, whose O vacancies were 0.3 and 0.9 eV too high."}, "notes": ["It is in a supercell of 96 atoms that repeats every 10.0 Å.", "In the compound the chemical potential of N is at most its element's, and wherever it is lower, the vacancy costs less by as much.", "Only the neutral defect was calculated, though in a crystal with a gap a charged one may cost less.", "The remaining notes are on the crystal's structure and ground state.", "The gap in r²SCAN is typically 20 to 30% too narrow, by our tests."], "caution": "The crystal's structure or ground state is in some doubt; see the notes after the results.", "values": {"formation_energy_with_its_atom_put_in_its_element_eV": 6.65, "the_same_with_no_atom_moved_eV": 6.88, "element_as": "N₂ molecules", "change_of_net_moment_muB": 1.0}, "structure": {"cell": {"a": 3.107, "c": 4.978}, "sites": [["Al", "2b", "1/3", "2/3", 0], ["N", "2b", "1/3", "2/3", 0.3816]], "relaxed_in": "r²SCAN", "starting_structure": "a measured one from the Crystallography Open Database"}, "ground_state": {"method": "r²SCAN", "program": "dft", "energy_above_hull_meV_per_atom": 0, "magnetic_order": "none"}, "notes_on_the_results": {"notes": ["Relaxing moves the nearest atoms: 4 Al by between 0.05 Å inwards and 0.09 Å outwards.", "The crystal's gap in r²SCAN is 4.88 eV, and the vacancy leaves 1.0 electrons in it, about 0.4 eV above the valence band, and 1.0 electrons in it, about 3.5 eV above the valence band, and 2.0 empty states in it, about 4.4 eV above the valence band. Further empty levels lie down to about 0.3 eV under the conduction band, and further filled levels lie up to about 0.2 eV above the valence band.", "A learned potential (PET-OMat) gave DFT its first guess, and found no other low minimum by pushing the atoms around this vacancy.", "The remaining notes are on the crystal's structure and ground state.", "Only estimates put some other structures of this formula higher, so one may still be lower. They rest partly on a stored DFT result in the DFT code's r²SCAN, and partly on structures that a learned potential relaxed, and DFT didn't."]}, "run_times": {"this_property": ["The learned potential PET-OMat, relaxations of a supercell with a vacancy (95 atoms, 1 defect position): 38 s on 16 vCPUs (AMD EPYC).", "r²SCAN relaxation in a fixed cell, 3 runs (2×2×2 k-mesh): from 48 s (96 atoms, 4 steps) to 2.9 min (95 atoms, spin-polarised, 3 steps) on 16 vCPUs (Intel Xeon), summing to 6.2 min.", "r²SCAN single point, 4 runs (95 atoms, spin-polarised): from 31 s (2×2×2 k-mesh) to 2.7 min (3×3×3 k-mesh) on 16 vCPUs, summing to 4.9 min.", "r²SCAN single point, 2 runs (4 atoms): 1 s (192 k-points) and 2 s (648 k-points) on 4 vCPUs (Intel Xeon).", "Together these used 3.1 vCPU-hours.", "Its runs, timed or not, include those on the perfect crystal, but not any shared ones behind its element's energy."]}}